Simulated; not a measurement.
{"formula": "NbF5", "space_group": "C2/m", "property": "relaxed structure and ground state", "method": {"name": "OFR2", "program": "VASP 6.6.1", "in_general": "The crystal is relaxed with density functional theory in VASP, a plane-wave PAW code, using OFR2, a meta-GGA functional that takes the density's Laplacian in place of the orbitals' kinetic energy, with spin. DFT starts from a learned potential's guess (PET-MAD or PET-OMat) where that lies near the starting structure, and from the starting structure too where the guess goes far. A few collinear magnetic orders are tried wherever a moment survives, and the relaxation keeps the starting symmetry unless such an order lowers it. All this is at 0 K, for perfectly ordered crystals, without zero-point energy, spin–orbit coupling, a Hubbard U or long-range dispersion forces. VASP gives the energies, forces and stresses, and our own optimiser moves the atoms and the cell, with the stress corrected for the finite cutoff. In our tests 14 of 17 magnets with up to four atoms gave a result, for 4 to 38 core-hours each, and most larger ones hadn't after three hours on 16 CPUs. Its stress missed its energy's slope by enough to move the volumes of elemental H, Mn and Fe by 4 to 5%, and its forces on Zr were noisy by up to 0.08 eV/Å. Two elements that it doesn't take here converged in it to energies that seem too low by over 0.1 eV per atom, and a compound could do the same.", "caveats": ["In our tests this functional took one or more elements, which it isn't run on, to energies that seem too low by over 0.1 eV per atom. A compound could do the same."]}, "values": {"volume_Å3_per_atom": 14.04, "density_g_per_cm3": 3.7, "formation_energy_eV_per_atom": -3.092, "band_gap_eV": 5.04, "least_direct_gap_eV": 5.07, "magnetic_order": "none"}, "structure": {"cell": {"a": 9.488, "b": 14.292, "c": 5.015, "beta": 97.68}, "sites": [["Nb", "4g", 0, 0.2042, 0], ["Nb", "4i", 0.2613, 0, 0.7446], ["F", "4i", 0.1298, 0, 0.4358], ["F", "4i", 0.3427, 0, 0.1056], ["F", "8j", 0.11, 0.1853, 0.3318], ["F", "8j", 0.1209, 0.2889, 0.8742], ["F", "8j", 0.1227, 0.096, 0.8798], ["F", "8j", 0.13, 0.4028, 0.3529]], "relaxed_in": "OFR2", "starting_structure": "a calculated one from the Materials Project", "before_relaxation": {"space_group": "C2/m", "cell": {"a": 9.51, "b": 14.378, "c": 4.941, "beta": 98.57}, "sites": [["Nb", "4g", 0, 0.2051, 0], ["Nb", "4i", 0.2626, 0, 0.7419], ["F", "4i", 0.1276, 0, 0.4227], ["F", "4i", 0.3468, 0, 0.1153], ["F", "8j", 0.1129, 0.1861, 0.3434], ["F", "8j", 0.122, 0.2904, 0.873], ["F", "8j", 0.1235, 0.0963, 0.8799], ["F", "8j", 0.1273, 0.4021, 0.3538]]}}, "notes_on_the_results": {"notes": ["Relaxed NbF₅: space group C2/m, 24 atoms in the primitive cell, 14.04 Å³ per atom, 3.70 g/cm³", "Neighbours: Nb1 and Nb2 have 6 F at 1.83 to 2.08 Å [NbF₆ octahedron, uneven bonds, angles 83 to 98°]. F1, F2, F3, F4 and F6 have 1 Nb at 1.83 to 1.87 Å. F5 has 2 Nb at 2.07 and 2.08 Å (173° apart).", "The strongest bonds, judged by their lengths, form separate Nb₄F₂₀ groups, and the shortest contact between those is F–F at 2.63 Å.", "Formation energy: −3.092 eV per atom, from bcc Nb (space group Im-3m) and F₂ molecules.", "Magnetism: no moments survive from a start with parallel spins.", "Band gap (OFR2): 5.04 eV, indirect, from Γ to the zone-boundary point k = (0, 1, 0). The least direct gap is 5.07 eV, at a point near k = (0.2, 1, 0.3). Here k is in the reciprocal axes of the conventional cell."]}, "run_times": {"this_calculation": ["VASP, OFR2 single point (24 atoms, 16 k-points, spin-polarised, light settings): 12 min on 16 vCPUs (AMD EPYC).", "The learned potential PET-OMat, finite-difference Hessian to precondition DFT's relaxation, 2 runs (24 atoms): 12 to 13 s each on 4 vCPUs (AMD EPYC).", "VASP, OFR2 relaxation, 2 runs (24 atoms): 22 min (72 k-points, 3 steps) and 35 min (16 k-points, 7 steps) on 16 vCPUs (AMD EPYC).", "VASP, OFR2 single point with band energies (24 atoms, 36 k-points, bands at 148 k-points): 21 min on 16 vCPUs (AMD EPYC).", "Together these used 24 vCPU-hours."]}}